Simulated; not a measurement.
{"formula": "LaMg2InSn", "space_group": "I4mm", "property": "electric field gradients and quadrupole couplings", "method": {"name": "r²SCAN", "program": "dft", "known_error": "In our tests on 74 crystals, 83 quadrupole couplings of various elements lay typically 10% from the measured ones, and within 25% four times in five, though small ones can be far off."}, "notes": ["The gradients are for atoms at rest. Vzz is the tensor's principal value of largest size. A coupling is the size of eQVzz/h, for the isotope's tabulated quadrupole moment Q (Stone, IAEA, INDC(NDS)-0833, 2021).", "Spin–orbit coupling is left out, which can move the gradients at and beside In and Sn. In our tests it moved some heavy elements' by next to nothing, and Bi's in Bi₂Se₃ by over half."], "caution": "Some of these results are doubtful; see the notes after them.", "structure": {"cell": {"a": 4.603, "c": 12.565}, "sites": [["La", "2a", 0, 0, 0], ["Mg", "4b", 0, 0.5, 0.2476], ["In", "2a", 0, 0, 0.3828], ["Sn", "2a", 0, 0, 0.6052]], "relaxed_in": "r²SCAN", "starting_structure": "a calculated one from the Open Quantum Materials Database"}, "values": {"sites": {"La": {"Vzz_1e21_V_per_m2": 4.71, "asymmetry": 0.0, "isotope": "139La", "quadrupole_coupling_size_MHz": 23.5, "highest_NQR_line_MHz": 5.03}, "Mg": {"Vzz_1e21_V_per_m2": -0.49, "asymmetry": 0.83, "isotope": "25Mg", "quadrupole_coupling_size_MHz": 2.34, "highest_NQR_line_MHz": 0.636}, "In": {"Vzz_1e21_V_per_m2": 5.63, "asymmetry": 0.0, "Vzz_axis": "along c (towards a neighbouring Sn)", "isotope": "115In", "quadrupole_coupling_size_MHz": 105, "highest_NQR_line_MHz": 17.5}, "Sn": {"Vzz_1e21_V_per_m2": 10.5, "asymmetry": 0.0}}}, "ground_state": {"method": "r²SCAN", "program": "dft", "energy_above_hull_meV_per_atom": 26, "magnetic_order": "none"}, "notes_on_the_results": {"notes": ["By Löwdin's projections, In's p orbital along the axis of Vzz holds 0.93 electrons, and the two across it 1.09 each on average. These counts move charge from anions to cations, so they compare only between sites with like neighbours, and to about 0.03 electron. In our tests an imbalance of under 0.2 electron followed the gradient poorly.", "At La, Mg and Sn, a coarser mesh of k-points may change the gradient by up to a quarter, or by 0.04 × 10²¹ V/m² where it is small.", "Where the asymmetry is near 1, Vzz's sign and axis say little."]}, "run_times": {"this_property": ["r²SCAN single point with electric field gradients, 2 runs (5 atoms): 23 s (1,600 k-points) and 42 s (3,087 k-points) on 4 vCPUs (AMD EPYC).", "r²SCAN single point (5 atoms, 800 k-points): 21 s on 4 vCPUs (AMD EPYC).", "Together these used 5.7 vCPU-minutes."]}}